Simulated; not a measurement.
{"subject": "A step of wet etching: the Ge–H bond of GeH(SiH₃)F–H, attacked in water by H₂O₂, as an oxidant, with 3 further water molecules", "context": "The cluster is a free molecule that stands for one site of SiGe, with no lattice to hold it. The etchant is met in peroxide baths. Clusters and etchants are crossed systematically, so this needn't be a workable etch, and one step's rate isn't a film's etch rate.", "cluster_smiles": "[F][GeH:1]([SiH3])[H:2]", "etchant_smiles": "[OH:3][OH:4]", "numbered_atoms": "1 is the centre, 2 leaves it, and 3 or an atom like it attacks, and parts from 4. Protons on N, O, S and halogens are free to move, so the names are of the starting forms.", "total_charge": 0, "method": {"search": "A learned potential (OrbMol-v2), with a correction for the solvent that we fitted to DFT, searched at random for the complexes, intermediates and saddles, with protons passing directly or by way of the other molecules. It kept only paths on which the named etchant breaks the named bond, though a water may bind the centre too, and which leave the cluster's other bonds whole. So an attack by another of the molecules, on another bond or on a capping group may be faster. Most of that search ran on a quicker network that we taught to copy the potential, which then refined the lowest. A further search sought only a 1,2-shift, in which the oxidant's O binds one end of the bond, and the other end moves on to it as the oxidant splits. All structures are closed shells, so no path by way of radicals, or of the solid's own electrons and holes, was searched.", "structures_and_vibrations": "B3LYP-D4 in PySCF, in a C-PCM continuum of water with SMD's radii (but at least 2 Å for metals), then converged the lowest candidates, followed each saddle downhill to both its ends by relaxations in short steps, and gave the vibrations, by differences of its forces. Its basis is def2-SVP on H to F, and def2-TZVP on heavier atoms without the main groups' f functions, with diffuse functions on N, chalcogens and halogens. Every structure, vibration and energy here is from DFT or beyond. ", "energies": "Final energies are single points by PySCF, in the def2-TZVPD basis with density fitting, in SMD's continuum of water at 25 °C, with SMD18's radii for Br and I and at least 2 Å for each metal. Elements past Kr have def2's scalar-relativistic core potentials, and there is no other relativity, no spin–orbit coupling and no counterpoise correction. The second continuum is C-PCM, with 1.2 times the van der Waals radii (1.32 Å for H, and at least 2.4 Å for metals) and no surface tensions. The values in a vacuum are on the same structures. There most ions with two or more negative charges don't bind their last electrons, which only the basis holds in. CCSD(T) is a composite estimate of its basis limit in a vacuum, with ωB97M-V's solvation energy added: Hartree–Fock in quadruple zeta, MP2's correlation extrapolated from triple and quadruple zeta (both by PySCF), and Psi4's DLPNO-CCSD(T) less its local MP2 in triple zeta, with its normal cut-offs, but for a tight one on pairs and looser ones on triples. The bases are jun-cc-pV(n+d)Z for H, B to F and Al to Cl, cc-pwCVnZ for the d block, and aug-cc-pwCVnZ less its highest diffuse shell for the heavier p block, with core potentials from Cu on. The d block's outer cores and the heavier p block's d shells are correlated, and other cores are frozen. On 14 small reactions of ours, the local approximation was 0.014 eV (0.6% of their mean size) from canonical CCSD(T) on average, and at most 0.04 eV (3%), and bound every complex a little too weakly.", "charges_and_bond_orders": "Charges, Wiberg's bond orders (both in intrinsic atomic orbitals) and frontier levels are ωB97M-V's in SMD. Atoms are numbered by their lines in that point's own structure, and angles are in degrees.", "free_energies": "A free energy adds to each method's energy the zero-point and thermal terms of a rigid rotor and harmonic oscillator, with Grimme's free-rotor entropy for soft modes, at 1 mol/L. Each state is the lowest arrangement that was found for it, with no symmetry number or entropy of conformers, so values are for one bond. Changes of conformer and of hydrogen bonds, the moves of protons away from an intermediate's centre or within the reactants' and products' complexes, and a metal's uptake of water are all taken to be fast.", "barriers_and_rates": "The barrier is the largest rise in free energy along the path, from the separate reactants, their complex, or any intermediate that is reached before that rise's top. B3LYP-D4, with estimated thermal terms, judges which minima off the path are so reached. But where such a minimum seemed deep enough to raise the barrier, and its way in lay within about 30 kJ/mol of that top, ωB97M-V at 25 °C settles it for all methods. Every method's barrier is along the path that is lowest by ωB97M-V, which needn't be its own lowest. Rates are Eyring's, with no tunnelling or recrossing. The continuum is that of pure water at 25 °C at every temperature, which is a rough stand-in for a hot or concentrated bath, and its own entropy is counted in the energy. Bringing molecules together costs a gas's entropy here, so a barrier from the separate reactants probably grows too fast with temperature, by roughly 15 kJ/mol in 100 K, and these rates give no reliable activation energy."}, "known_errors": "These calculations missed their check against measurements, in every method. On 31 measured rates of molecules in water, ωB97M-V's barriers are 13 kJ/mol (17%) off on average, which is over a hundredfold in rate. It orders 49 of 53 clearly different pairs of molecules' rates rightly, but its differences are about as far off as the measured ones are large. Against 19 etch rates of Si, Ge and their compounds, each taken as one site's barrier, it's 27 kJ/mol (30%) off, and orders only 16 of 21 clear pairs rightly, so it doesn't predict selectivities. Its 22 activation energies are 30 kJ/mol (51%) too low on average. No molecule tested an oxidation, fluoride's attack on Si, or any bond of Si or Ge but Si–O, and nothing tested HfO₂, ZrO₂, a low-k film or any III–V compound but AlN. For bonds of Ge, ωB97M-V rightly makes SiGe slower than Si in TMAH, but with a barrier 40 kJ/mol (46%) too high. That of Ge in H₂O₂ is 57 (83%) too high, which wrongly makes it slower than Si there, though it really etches far faster. In our oxidations by peroxides, ωB97M-V is on average 14 kJ/mol (about 12% of the barrier) above CCSD(T) at 100 highest saddles whose O–O is over 1.7 Å, by up to 49, but on average level with it at 292 shorter ones. So a barrier with a long O–O is probably too high, and its choice between two mechanisms with unlike O–O lengths is unreliable. The products' complex is the lowest oxidised form that was found, which may lie further steps beyond the last saddle. In our own tests, three new searches in place of the one, with an earlier and less thorough way of following them up, moved 102 barriers by 4 kJ/mol (6%) on average, 13 of them by over 10, and by at most 26. Converging and vibrating the structures again in a triple-zeta basis on every atom moved 21 smaller cases' barriers by 1.2 kJ/mol (1.4%) on average, and by at most 4. The forces leave out the grid's response. Adding it, on a finer grid, moved 34 structures' free energies by 0.3 kJ/mol on average (0.4% of a typical barrier), and by at most 3.", "separate_reactants": {"about": "The zero of every level is the cluster alone at 1 mol/L, and the etchant together with its waters at 1 mol/L, each in the continuum.", "cluster": {"centre": "Ge2", "centre's_charge": 0.73, "centre's_neighbours": [{"atoms": "Ge2–H4", "group": "H, which leaves", "length_ang": 1.538, "bond_order": 0.94, "charge": -0.09}, {"atoms": "Ge2–F1", "group": "F", "length_ang": 1.818, "bond_order": 0.58, "charge": -0.61, "hydrogen_bonds_accepted": 0, "angle_from_the_leaving_atom": 103}, {"atoms": "Ge2–Si3", "group": "SiH₃", "length_ang": 2.395, "bond_order": 0.97, "charge": 0.43, "angle_from_the_leaving_atom": 116}, {"atoms": "Ge2–H5", "group": "H", "length_ang": 1.538, "bond_order": 0.94, "charge": -0.09, "angle_from_the_leaving_atom": 112}], "highest_filled_eV": -10.237, "lowest_empty_eV": 0.957}, "etchant_with_its_waters": {"molecules": "H₂O₂ + 3 H₂O", "highest_filled_eV": -10.452}}, "mechanism": "oxidation in several steps", "lowest_path_found": [{"point": "the reactants' complex", "molecules": "GeSiH₅F + H₂O₂ + 3 H₂O", "free_energy_at_25_C_kJ_per_mol": {"ωB97M-V": 24.3, "PBE0-D3(BJ)": 25.4, "r²SCAN-D4": 22.1, "LC-ωPBE-D3(BJ)": 26.1, "CCSD(T)": 31.4, "ωB97M-V in C-PCM": 23.0}, "energy_without_thermal_terms_by_ωB97M-V_kJ_per_mol": -27.1, "centre": "Ge2", "centre's_charge": 0.69, "centre's_neighbours": [{"atoms": "Ge2–H4", "group": "H, which leaves", "length_ang": 1.534, "bond_order": 0.94, "charge": -0.1}, {"atoms": "Ge2–F1", "group": "F", "length_ang": 1.852, "bond_order": 0.52, "charge": -0.64, "hydrogen_bonds_accepted": 0, "angle_from_the_leaving_atom": 99}, {"atoms": "Ge2–Si3", "group": "SiH₃", "length_ang": 2.39, "bond_order": 0.97, "charge": 0.43, "angle_from_the_leaving_atom": 118}, {"atoms": "Ge2–H10", "group": "H", "length_ang": 1.534, "bond_order": 0.94, "charge": -0.1, "angle_from_the_leaving_atom": 114}]}, {"point": "saddle 1", "what": "Between the two ends of its descents, Ge2–O5 forms, H14 moves from O5 to O9 and H20 moves from O9 to O7.", "unstable_mode_per_cm": "519i", "that_mode_mostly_changes": ["O9–H20", "O7–H20"], "free_energy_at_25_C_kJ_per_mol": {"ωB97M-V": 64.1, "PBE0-D3(BJ)": 57.9, "r²SCAN-D4": 44.0, "LC-ωPBE-D3(BJ)": 61.8, "CCSD(T)": 83.7, "ωB97M-V in C-PCM": 72.5}, "energy_without_thermal_terms_by_ωB97M-V_kJ_per_mol": 15.4, "note": "By ωB97M-V, with the thermal terms, it lies under a neighbouring minimum, and so is no barrier from that side.", "centre": "Ge2", "centre's_charge": 0.66, "centre's_neighbours": [{"atoms": "Ge2–H4", "group": "H, which leaves", "length_ang": 1.538, "bond_order": 0.93, "charge": -0.12}, {"atoms": "Ge2–F1", "group": "F", "length_ang": 2.036, "bond_order": 0.33, "charge": -0.68, "hydrogen_bonds_accepted": 1, "angle_from_the_leaving_atom": 87}, {"atoms": "Ge2–Si3", "group": "SiH₃", "length_ang": 2.395, "bond_order": 0.96, "charge": 0.4, "angle_from_the_leaving_atom": 126}, {"atoms": "Ge2–O5", "group": "O(O)", "length_ang": 2.048, "bond_order": 0.42, "charge": -0.52, "hydrogen_bonds_accepted": 1, "angle_from_the_leaving_atom": 89}, {"atoms": "Ge2–H10", "group": "H", "length_ang": 1.537, "bond_order": 0.94, "charge": -0.1, "angle_from_the_leaving_atom": 115}], "other_changing_bonds": [{"atoms": "O5–H14", "length_ang": 1.545, "bond_order": 0.19}, {"atoms": "O7–H20", "length_ang": 1.173, "bond_order": 0.45}, {"atoms": "O9–H14", "length_ang": 1.028, "bond_order": 0.66}, {"atoms": "O9–H20", "length_ang": 1.251, "bond_order": 0.38}]}, {"point": "intermediate 1", "what": "an adduct", "molecules": "GeSiH₆O₂F⁻ + H₃O⁺ + 2 H₂O", "free_energy_at_25_C_kJ_per_mol": {"ωB97M-V": 66.2, "PBE0-D3(BJ)": 61.7, "r²SCAN-D4": 48.3, "LC-ωPBE-D3(BJ)": 65.0, "CCSD(T)": 84.6, "ωB97M-V in C-PCM": 73.0}, "energy_without_thermal_terms_by_ωB97M-V_kJ_per_mol": 13.2, "centre": "Ge2", "centre's_charge": 0.66, "centre's_neighbours": [{"atoms": "Ge2–H4", "group": "H, which leaves", "length_ang": 1.535, "bond_order": 0.93, "charge": -0.11}, {"atoms": "Ge2–F1", "group": "F", "length_ang": 2.079, "bond_order": 0.3, "charge": -0.68, "hydrogen_bonds_accepted": 1, "angle_from_the_leaving_atom": 86}, {"atoms": "Ge2–Si3", "group": "SiH₃", "length_ang": 2.393, "bond_order": 0.96, "charge": 0.4, "angle_from_the_leaving_atom": 125}, {"atoms": "Ge2–O5", "group": "O(O)", "length_ang": 2.015, "bond_order": 0.45, "charge": -0.53, "hydrogen_bonds_accepted": 1, "angle_from_the_leaving_atom": 92}, {"atoms": "Ge2–H10", "group": "H", "length_ang": 1.538, "bond_order": 0.94, "charge": -0.1, "angle_from_the_leaving_atom": 115}]}, {"point": "saddle 2", "what": "Between the two ends of its descents, H4–O6 forms, Ge2–H4 breaks and O5–O6 breaks.", "unstable_mode_per_cm": "748i", "that_mode_mostly_changes": ["H4–O6"], "free_energy_at_25_C_kJ_per_mol": {"ωB97M-V": 140.9, "PBE0-D3(BJ)": 127.1, "r²SCAN-D4": 96.8, "LC-ωPBE-D3(BJ)": 161.4, "CCSD(T)": 148.2, "ωB97M-V in C-PCM": 141.8}, "energy_without_thermal_terms_by_ωB97M-V_kJ_per_mol": 95.5, "centre": "Ge2", "centre's_charge": 0.81, "centre's_neighbours": [{"atoms": "Ge2–H4", "group": "H, which leaves", "length_ang": 1.622, "bond_order": 0.66, "charge": -0.04}, {"atoms": "Ge2–F1", "group": "F", "length_ang": 1.884, "bond_order": 0.47, "charge": -0.66, "hydrogen_bonds_accepted": 0, "angle_from_the_leaving_atom": 92}, {"atoms": "Ge2–Si3", "group": "SiH₃", "length_ang": 2.39, "bond_order": 0.96, "charge": 0.41, "angle_from_the_leaving_atom": 119}, {"atoms": "Ge2–O6", "group": "O(O)", "length_ang": 2.011, "bond_order": 0.45, "charge": -0.51, "hydrogen_bonds_accepted": 1, "angle_from_the_leaving_atom": 53}, {"atoms": "Ge2–H10", "group": "H", "length_ang": 1.537, "bond_order": 0.92, "charge": -0.1, "angle_from_the_leaving_atom": 116}], "other_changing_bonds": [{"atoms": "H4–O6", "length_ang": 1.663, "bond_order": 0.23}, {"atoms": "O5–O6", "length_ang": 1.719, "bond_order": 0.64}], "other_imaginary_modes_counted_as_real_per_cm": ["23i"]}, {"point": "the products' complex", "molecules": "GeSiH₅OF + 4 H₂O", "free_energy_at_25_C_kJ_per_mol": {"ωB97M-V": -359.7, "PBE0-D3(BJ)": -359.1, "r²SCAN-D4": -363.2, "LC-ωPBE-D3(BJ)": -358.8, "CCSD(T)": -366.4, "ωB97M-V in C-PCM": -358.1}, "energy_without_thermal_terms_by_ωB97M-V_kJ_per_mol": -417.1, "centre": "Ge2", "centre's_charge": 1.06, "centre's_neighbours": [{"atoms": "Ge2–H4", "group": "H(O), which leaves", "length_ang": 2.352, "bond_order": 0, "charge": 0.38}, {"atoms": "Ge2–F1", "group": "F", "length_ang": 1.824, "bond_order": 0.56, "charge": -0.59, "hydrogen_bonds_accepted": 1}, {"atoms": "Ge2–Si3", "group": "SiH₃", "length_ang": 2.4, "bond_order": 0.94, "charge": 0.43}, {"atoms": "Ge2–O5", "group": "OH", "length_ang": 1.795, "bond_order": 0.81, "charge": -0.85, "hydrogen_bonds_accepted": 1}, {"atoms": "Ge2–H10", "group": "H", "length_ang": 1.533, "bond_order": 0.92, "charge": -0.08}]}], "barrier": {"at_25_C_kJ_per_mol": {"ωB97M-V": 140.9, "PBE0-D3(BJ)": 127.1, "r²SCAN-D4": 96.8, "LC-ωPBE-D3(BJ)": 161.4, "CCSD(T)": 148.2, "ωB97M-V in C-PCM": 141.8}, "range_over_the_methods_kJ_per_mol": 64.6, "that_range_as_percent_of_ωB97M-V's_barrier": 46, "by_ωB97M-V_it_runs": "from the separate reactants to saddle 2", "its_parts_by_ωB97M-V_kJ_per_mol": {"energy_in_a_vacuum": 64.7, "the_continuum": 30.8, "zero_point_energy": -1.9, "thermal_enthalpy": 1.8, "minus_T_times_entropy": 45.5}, "the_same_rise_by_the_structures'_B3LYP-D4_kJ_per_mol": 126.4}, "rates": [{"celsius": 25, "barrier_by_ωB97M-V_kJ_per_mol": 140.9, "log10_of_the_rate_per_second_with_1_mol_per_L_of_etchant": {"ωB97M-V": -11.9, "PBE0-D3(BJ)": -9.5, "r²SCAN-D4": -4.2, "LC-ωPBE-D3(BJ)": -15.5, "CCSD(T)": -13.2, "ωB97M-V in C-PCM": -12.1}, "log10_of_the_dilute_rate_constant_from_the_separate_reactants_by_ωB97M-V_L_per_mol_s": -11.9}, {"celsius": 80, "barrier_by_ωB97M-V_kJ_per_mol": 150.2, "log10_of_the_rate_per_second_with_1_mol_per_L_of_etchant": {"ωB97M-V": -9.3, "PBE0-D3(BJ)": -7.3, "r²SCAN-D4": -2.8, "LC-ωPBE-D3(BJ)": -12.4, "CCSD(T)": -10.4, "ωB97M-V in C-PCM": -9.5}}], "another_path": {"mechanism": "oxidation in one step", "points": ["the reactants' complex", {"point": "saddle 3", "what": "Between the two ends of its descents, Ge2–O5 forms, H4–O5 forms, Ge2–H4 breaks, O5–O6 breaks, H14 moves from O8 to O6, H16 moves from O5 to O7, H19 moves from O9 to O8 and H21 moves from O7 to O9.", "unstable_mode_per_cm": "728i", "that_mode_mostly_changes": ["H4–O5"], "free_energy_at_25_C_kJ_per_mol": {"ωB97M-V": 146.4, "PBE0-D3(BJ)": 132.5, "r²SCAN-D4": 103.5, "LC-ωPBE-D3(BJ)": 165.2, "CCSD(T)": 156.5, "ωB97M-V in C-PCM": 149.1}, "energy_without_thermal_terms_by_ωB97M-V_kJ_per_mol": 96.7, "centre": "Ge2", "centre's_charge": 0.79, "centre's_neighbours": [{"atoms": "Ge2–H4", "group": "H, which leaves", "length_ang": 1.612, "bond_order": 0.68, "charge": -0.04}, {"atoms": "Ge2–F1", "group": "F", "length_ang": 1.88, "bond_order": 0.47, "charge": -0.66, "hydrogen_bonds_accepted": 0, "angle_from_the_leaving_atom": 93}, {"atoms": "Ge2–Si3", "group": "SiH₃", "length_ang": 2.388, "bond_order": 0.96, "charge": 0.42, "angle_from_the_leaving_atom": 120}, {"atoms": "Ge2–O5", "group": "O(O)", "length_ang": 2.05, "bond_order": 0.42, "charge": -0.5, "hydrogen_bonds_accepted": 1, "angle_from_the_leaving_atom": 53}, {"atoms": "Ge2–H10", "group": "H", "length_ang": 1.535, "bond_order": 0.92, "charge": -0.11, "angle_from_the_leaving_atom": 115}], "other_changing_bonds": [{"atoms": "H4–O5", "length_ang": 1.684, "bond_order": 0.21}, {"atoms": "O5–O6", "length_ang": 1.701, "bond_order": 0.66}, {"atoms": "O6–H14", "length_ang": 1.048, "bond_order": 0.61}, {"atoms": "O8–H14", "length_ang": 1.473, "bond_order": 0.22}]}, "the products' complex"], "barrier_at_25_C_kJ_per_mol": {"ωB97M-V": 146.4, "PBE0-D3(BJ)": 132.5, "r²SCAN-D4": 103.5, "LC-ωPBE-D3(BJ)": 165.2, "CCSD(T)": 156.5, "ωB97M-V in C-PCM": 149.1}}, "a_third_path": {"mechanism": "oxidation in several steps", "points": ["the reactants' complex", {"point": "held point 1", "what": "No lower saddle was found for this part, in which Ge2–O7 forms. In its place this is the structure relaxed with Ge2–O7 held apart, from which DFT falls to the bonded side when it's let go.", "force_left_on_that_bond_eV_per_ang": 0.07, "free_energy_at_25_C_kJ_per_mol": {"ωB97M-V": 30.0, "PBE0-D3(BJ)": 31.6, "r²SCAN-D4": 30.4, "LC-ωPBE-D3(BJ)": 30.7, "CCSD(T)": 34.5, "ωB97M-V in C-PCM": 38.3}, "energy_without_thermal_terms_by_ωB97M-V_kJ_per_mol": -15.5, "centre": "Ge2", "centre's_charge": 0.71, "centre's_neighbours": [{"atoms": "Ge2–H4", "group": "H, which leaves", "length_ang": 1.534, "bond_order": 0.94, "charge": -0.09}, {"atoms": "Ge2–F1", "group": "F", "length_ang": 1.838, "bond_order": 0.55, "charge": -0.59, "hydrogen_bonds_accepted": 1, "angle_from_the_leaving_atom": 102}, {"atoms": "Ge2–Si3", "group": "SiH₃", "length_ang": 2.396, "bond_order": 0.97, "charge": 0.43, "angle_from_the_leaving_atom": 119}, {"atoms": "Ge2–O7", "group": "OH₂", "length_ang": 3.458, "bond_order": 0, "charge": -0.84, "hydrogen_bonds_accepted": 0, "angle_from_the_leaving_atom": 63}, {"atoms": "Ge2–H10", "group": "H", "length_ang": 1.538, "bond_order": 0.95, "charge": -0.07, "angle_from_the_leaving_atom": 111}], "other_imaginary_modes_counted_as_real_per_cm": ["31i"]}, {"point": "intermediate 2", "what": "an adduct", "molecules": "GeSiH₇OF + H₂O₂ + 2 H₂O", "free_energy_at_25_C_kJ_per_mol": {"ωB97M-V": 22.8, "PBE0-D3(BJ)": 27.6, "r²SCAN-D4": 23.3, "LC-ωPBE-D3(BJ)": 26.4, "CCSD(T)": 29.6, "ωB97M-V in C-PCM": 21.0}, "energy_without_thermal_terms_by_ωB97M-V_kJ_per_mol": -30.4, "centre": "Ge2", "centre's_charge": 0.67, "centre's_neighbours": [{"atoms": "Ge2–H4", "group": "H, which leaves", "length_ang": 1.53, "bond_order": 0.94, "charge": -0.09}, {"atoms": "Ge2–F1", "group": "F", "length_ang": 1.898, "bond_order": 0.46, "charge": -0.62, "hydrogen_bonds_accepted": 1, "angle_from_the_leaving_atom": 96}, {"atoms": "Ge2–Si3", "group": "SiH₃", "length_ang": 2.386, "bond_order": 0.98, "charge": 0.43, "angle_from_the_leaving_atom": 121}, {"atoms": "Ge2–O7", "group": "OH₂", "length_ang": 2.466, "bond_order": 0.19, "charge": -0.75, "hydrogen_bonds_accepted": 0, "angle_from_the_leaving_atom": 82}, {"atoms": "Ge2–H10", "group": "H", "length_ang": 1.534, "bond_order": 0.94, "charge": -0.09, "angle_from_the_leaving_atom": 115}]}, {"point": "saddle 4", "what": "Between the two ends of its descents, Ge2–O5 forms, H4–O5 forms, Ge2–H4 breaks, O5–O6 breaks, H16 moves from O7 to O8 and H19 moves from O8 to O6.", "unstable_mode_per_cm": "860i", "that_mode_mostly_changes": ["H4–O5", "Ge2–H4"], "free_energy_at_25_C_kJ_per_mol": {"ωB97M-V": 175.8, "PBE0-D3(BJ)": 139.6, "r²SCAN-D4": 90.8, "LC-ωPBE-D3(BJ)": 204.1, "CCSD(T)": 141.3, "ωB97M-V in C-PCM": 181.3}, "energy_without_thermal_terms_by_ωB97M-V_kJ_per_mol": 134.7, "centre": "Ge2", "centre's_charge": 0.74, "centre's_neighbours": [{"atoms": "Ge2–H4", "group": "H, which leaves", "length_ang": 1.693, "bond_order": 0.53, "charge": 0.06}, {"atoms": "Ge2–F1", "group": "F", "length_ang": 1.884, "bond_order": 0.48, "charge": -0.62, "hydrogen_bonds_accepted": 1, "angle_from_the_leaving_atom": 93}, {"atoms": "Ge2–Si3", "group": "SiH₃", "length_ang": 2.392, "bond_order": 0.95, "charge": 0.46, "angle_from_the_leaving_atom": 115}, {"atoms": "Ge2–O5", "group": "OH(O)", "length_ang": 2.921, "bond_order": 0.12, "charge": -0.47, "hydrogen_bonds_accepted": 1, "angle_from_the_leaving_atom": 8}, {"atoms": "Ge2–O7", "group": "OH₂", "length_ang": 2.362, "bond_order": 0.23, "charge": -0.74, "hydrogen_bonds_accepted": 0, "angle_from_the_leaving_atom": 79}, {"atoms": "Ge2–H10", "group": "H", "length_ang": 1.533, "bond_order": 0.93, "charge": -0.06, "angle_from_the_leaving_atom": 113}], "other_changing_bonds": [{"atoms": "H4–O5", "length_ang": 1.269, "bond_order": 0.38}, {"atoms": "O5–O6", "length_ang": 1.834, "bond_order": 0.57}]}, "the products' complex"], "barrier_at_25_C_kJ_per_mol": {"ωB97M-V": 175.8, "PBE0-D3(BJ)": 139.6, "r²SCAN-D4": 90.8, "LC-ωPBE-D3(BJ)": 204.1, "CCSD(T)": 141.3, "ωB97M-V in C-PCM": 181.3}}, "rival_saddles": [{"between_the_same_states_as": "saddle 3", "point": "saddle 5", "what": "Between the two ends of its descents, Ge2–O5 forms, H4–O5 forms, Ge2–H4 breaks, O5–O6 breaks, H14 moves from O5 to O8, H17 moves from O8 to O9 and H21 moves from O9 to O6.", "unstable_mode_per_cm": "852i", "that_mode_mostly_changes": ["H4–O5", "Ge2–H4"], "free_energy_at_25_C_kJ_per_mol": {"ωB97M-V": 169.5, "PBE0-D3(BJ)": 134.6, "r²SCAN-D4": 89.5, "LC-ωPBE-D3(BJ)": 196.0, "CCSD(T)": 146.5, "ωB97M-V in C-PCM": 170.1}, "energy_without_thermal_terms_by_ωB97M-V_kJ_per_mol": 127.0, "centre": "Ge2", "centre's_charge": 0.76, "centre's_neighbours": [{"atoms": "Ge2–H4", "group": "H, which leaves", "length_ang": 1.671, "bond_order": 0.57, "charge": 0.04}, {"atoms": "Ge2–F1", "group": "F", "length_ang": 1.849, "bond_order": 0.52, "charge": -0.64, "hydrogen_bonds_accepted": 0, "angle_from_the_leaving_atom": 94}, {"atoms": "Ge2–Si3", "group": "SiH₃", "length_ang": 2.393, "bond_order": 0.95, "charge": 0.46, "angle_from_the_leaving_atom": 115}, {"atoms": "Ge2–O5", "group": "OH(O)", "length_ang": 2.952, "bond_order": 0.12, "charge": -0.47, "hydrogen_bonds_accepted": 0, "angle_from_the_leaving_atom": 5}, {"atoms": "Ge2–O7", "group": "OH₂", "length_ang": 2.477, "bond_order": 0.18, "charge": -0.75, "hydrogen_bonds_accepted": 0, "angle_from_the_leaving_atom": 82}, {"atoms": "Ge2–H10", "group": "H", "length_ang": 1.535, "bond_order": 0.93, "charge": -0.07, "angle_from_the_leaving_atom": 112}], "other_changing_bonds": [{"atoms": "H4–O5", "length_ang": 1.297, "bond_order": 0.34}, {"atoms": "O5–O6", "length_ang": 1.807, "bond_order": 0.6}]}], "net_reaction": {"about": "That bond's reaction with the neutral reagent, between separate molecules in the continuum with no explicit water, each at 1 mol/L but for water, which is pure. The path's own products may differ from these, as by taking up water. Against eight measured equilibria, ωB97M-V's net reactions are 28 kJ/mol (109%) too favourable for the four in which HF replaces a borate's OH, and 6 (47%) off on average for the rest.", "smiles": "OO + [F][GeH2][SiH3] >> O + [OH][GeH]([F])[SiH3]", "free_energy_at_25_C_kJ_per_mol": {"ωB97M-V": -377.6, "PBE0-D3(BJ)": -373.0, "r²SCAN-D4": -375.8, "LC-ωPBE-D3(BJ)": -378.1, "CCSD(T)": -388.0, "ωB97M-V in C-PCM": -372.7}, "energy_without_thermal_terms_by_ωB97M-V_kJ_per_mol": -393.0}, "starts_in_the_search": 11222, "doubts": ["Some of these results are doubtful; see the notes after them."], "series": ["Ge(SiH₃)–H, with H or F on the centre, in which what changes is the number of F groups on the centre", "GeH(SiH₃)F–H with each etchant"], "structures_ang": {"the separate cluster": ["F 1.905 1.291 0.300", "Ge 0.145 0.964 0.619", "Si -0.327 -1.035 -0.613", "H 0.090 0.849 2.152", "H -0.542 2.247 0.121", "H -0.121 -0.777 -2.059", "H 0.587 -2.111 -0.156", "H -1.736 -1.428 -0.363"], "the reactants' complex": ["F -2.113 2.732 0.842", "Ge -0.789 1.438 0.858", "Si -1.085 0.444 3.011", "H -1.211 0.632 -0.378", "O 1.095 -0.320 0.933", "O 2.274 -0.038 0.157", "O 0.233 -2.532 -0.215", "O -0.250 -1.434 -2.659", "O 1.216 0.886 -2.191", "H 0.437 2.332 0.630", "H -1.106 -1.034 2.884", "H 0.029 0.846 3.905", "H -2.371 0.901 3.598", "H 0.761 -1.188 0.545", "H 1.907 0.345 -0.684", "H -0.594 -2.845 0.181", "H -0.017 -2.191 -1.113", "H -1.181 -1.203 -2.804", "H 0.213 -0.571 -2.554", "H 0.685 1.690 -2.068", "H 1.864 1.112 -2.878"], "saddle 1": ["F 0.443 -2.437 -1.104", "Ge -0.998 -1.067 -0.665", "Si -0.433 -1.423 1.635", "H -0.282 -0.107 -1.629", "O -2.239 0.463 -0.106", "O -2.921 1.029 -1.256", "O 1.779 1.549 -0.038", "O 2.503 -0.827 -0.804", "O -0.466 2.183 0.607", "H -2.106 -1.919 -1.303", "H -1.275 -0.620 2.558", "H 0.990 -1.081 1.878", "H -0.633 -2.862 1.949", "H -1.214 1.524 0.355", "H -2.213 1.498 -1.737", "H 2.036 2.122 -0.780", "H 1.979 0.589 -0.323", "H 1.781 -1.499 -0.934", "H 3.096 -1.210 -0.139", "H 0.673 1.797 0.265", "H -0.499 2.297 1.571"], "intermediate 1": ["F 0.588 -2.336 -1.047", "Ge -0.948 -0.984 -0.680", "Si -0.423 -1.321 1.631", "H -0.199 -0.032 -1.623", "O -2.267 0.454 -0.177", "O -2.842 1.044 -1.375", "O 1.920 1.559 -0.090", "O 2.594 -0.758 -0.727", "O -0.416 2.199 0.588", "H -1.967 -1.909 -1.367", "H -1.310 -0.543 2.535", "H 0.983 -0.928 1.902", "H -0.579 -2.764 1.952", "H -1.174 1.595 0.325", "H -3.664 0.534 -1.487", "H 2.129 2.118 -0.858", "H 2.138 0.549 -0.350", "H 1.850 -1.420 -0.861", "H 3.152 -1.126 -0.023", "H 0.923 1.749 0.185", "H -0.487 2.319 1.548"], "saddle 2": ["F 3.130 2.429 -0.845", "Ge 2.110 0.964 -0.241", "Si 1.010 2.019 1.599", "H 1.336 0.829 -1.661", "O 0.143 -1.664 0.286", "O 0.717 -0.402 -0.729", "O -2.027 -0.567 1.254", "O -1.763 0.853 -1.045", "O -0.640 -3.321 -1.593", "H 3.284 -0.003 -0.018", "H -0.104 2.853 1.083", "H 0.465 0.987 2.515", "H 1.967 2.882 2.337", "H -0.684 -1.251 0.707", "H -0.854 0.471 -1.037", "H -0.187 -2.308 -0.419", "H -1.852 -0.044 2.052", "H -2.110 0.090 0.519", "H -1.631 1.811 -0.991", "H -1.456 -3.798 -1.371", "H -0.854 -2.829 -2.402"], "the products' complex": ["F -1.338 -0.977 -1.512", "Ge -1.416 -1.430 0.254", "Si -2.591 0.398 1.273", "H 0.615 -0.677 1.171", "O 0.310 -1.526 0.741", "O 0.986 2.396 -0.372", "O 0.914 0.486 -2.327", "O 2.345 -1.561 -1.118", "O 1.001 0.819 1.842", "H -1.926 -2.873 0.191", "H -2.462 0.283 2.744", "H -4.012 0.311 0.862", "H -1.977 1.651 0.779", "H 1.614 -1.675 -0.465", "H 0.146 2.876 -0.420", "H 0.038 0.080 -2.184", "H 0.946 1.735 -1.112", "H 1.530 -0.207 -1.990", "H 2.354 -2.382 -1.634", "H 1.026 1.438 1.065", "H 1.896 0.835 2.213"], "saddle 3": ["F -3.095 1.555 0.227", "Ge -1.303 0.989 0.293", "Si -0.828 1.492 2.579", "H -0.842 2.007 -0.867", "O 0.595 1.237 -0.442", "O 2.023 0.438 0.023", "O 0.634 -0.165 -2.821", "O 1.129 -1.819 0.697", "O 0.236 -2.620 -1.703", "H -1.532 -0.459 -0.164", "H 0.451 0.848 2.971", "H -0.704 2.964 2.736", "H -1.922 0.995 3.450", "H 1.656 -0.489 0.346", "H 2.264 0.940 0.823", "H 0.595 0.409 -2.017", "H -0.078 0.158 -3.395", "H 0.376 -1.721 1.302", "H 0.744 -2.178 -0.152", "H -0.711 -2.828 -1.708", "H 0.313 -1.753 -2.178"], "held point 1": ["F 1.144 -1.390 2.063", "Ge 0.777 -1.574 0.272", "Si -1.617 -1.503 0.207", "H 1.578 -0.414 -0.333", "O 0.150 2.217 0.555", "O 1.574 2.398 0.485", "O 0.390 -1.002 -3.116", "O 0.008 0.970 2.905", "O -0.756 1.194 -1.877", "H 1.425 -2.931 -0.050", "H -2.088 -1.810 -1.163", "H -2.106 -2.540 1.150", "H -2.094 -0.171 0.640", "H 0.031 1.740 1.431", "H 1.880 1.572 0.063", "H 1.352 -0.926 -3.038", "H 0.040 -0.204 -2.657", "H -0.901 0.780 3.186", "H 0.413 0.093 2.745", "H -0.430 1.530 -1.011", "H -0.770 1.970 -2.457"], "intermediate 2": ["F 2.591 -1.533 -0.168", "Ge 1.208 -0.913 0.974", "Si -0.649 -2.062 0.012", "H 1.439 0.577 0.711", "O 0.760 -0.364 -2.509", "O 2.202 -0.290 -2.513", "O -0.566 -0.030 2.441", "O 0.026 1.990 -1.429", "O -1.766 1.735 0.704", "H 1.793 -1.429 2.295", "H -0.192 -2.987 -1.052", "H -1.620 -1.088 -0.541", "H -1.319 -2.852 1.077", "H 0.491 0.509 -2.105", "H 2.436 -0.772 -1.682", "H -0.161 0.436 3.188", "H -1.024 0.669 1.914", "H -0.621 1.906 -0.691", "H -0.409 2.558 -2.083", "H -2.022 2.601 1.062", "H -2.597 1.339 0.394"], "saddle 4": ["F -0.760 2.614 -0.132", "Ge 0.286 1.375 0.827", "Si -1.385 0.405 2.238", "H 0.657 0.479 -0.560", "O 0.513 -0.250 -1.590", "O 0.446 -1.308 -3.087", "O 1.669 -0.301 1.753", "O 0.988 -2.372 0.169", "O -1.840 0.972 -2.071", "H 1.413 2.331 1.236", "H -2.688 1.048 1.949", "H -0.997 0.624 3.652", "H -1.445 -1.045 1.940", "H -0.398 0.104 -1.818", "H 1.255 -0.937 -3.476", "H 1.527 -1.138 1.230", "H 2.608 -0.079 1.644", "H 1.693 -2.937 -0.183", "H 0.748 -1.770 -0.569", "H -1.666 1.677 -1.413", "H -2.623 0.506 -1.740"], "saddle 5": ["F 0.731 3.029 2.081", "Ge -0.001 2.280 0.558", "Si -2.283 1.924 1.183", "H 0.976 0.925 0.612", "O 1.492 -0.264 0.663", "O 2.334 -1.861 0.738", "O -0.820 1.163 -1.496", "O -0.608 -1.417 -0.663", "O 1.320 -3.152 -1.406", "H 0.500 3.300 -0.475", "H -2.464 2.324 2.599", "H -2.590 0.485 1.013", "H -3.149 2.743 0.301", "H 0.693 -0.699 0.249", "H 3.220 -1.489 0.592", "H -0.209 1.336 -2.229", "H -0.071 -2.165 -1.029", "H -0.770 0.190 -1.333", "H -1.321 -1.814 -0.141", "H 1.226 -4.091 -1.188", "H 1.793 -2.746 -0.629"]}, "notes_on_the_results": {"doubts": ["For saddle 4: Its closed shell is unstable: letting the spins polarise lowers PBE0's energy by 0.03 eV in a small basis, but the energies are the closed shell's."]}, "run_times": ["search by a learned potential (OrbMol-v2) plus a model of solvation, 3 runs (13 to 21 atoms): 121 to 944 s each on 16 vCPUs (AMD EPYC).", "convergence of saddles, with the descents to their ends, by B3LYP-D4 in C-PCM water, in PySCF, 6 runs (21 atoms): 314 to 808 s each on 8 vCPUs (AMD EPYC, Intel Xeon).", "relaxation of the lowest candidates by B3LYP-D4 in C-PCM water, in PySCF, 5 runs (21 atoms): 33 to 352 s each on 8 vCPUs (AMD EPYC).", "search by a learned potential (OrbMol-v2) plus a model of solvation (21 atoms): 276 s on 32 vCPUs (AMD EPYC).", "vibrations by B3LYP-D4 in C-PCM water, in PySCF, 10 runs (21 atoms): 337 to 560 s each on 16 vCPUs (AMD EPYC, Intel Xeon).", "def2-TZVPD single points in PySCF, in four functionals in SMD water, and in ωB97M-V also in C-PCM and a vacuum, 16 runs (3 to 21 atoms): 18 to 952 s each on 4 vCPUs (AMD EPYC, Intel Xeon).", "search by a learned potential (OrbMol-v2) plus a model of solvation, 4 runs (3 to 9 atoms): 10 to 60 s each on 4 vCPUs (AMD EPYC).", "relaxation of the lowest candidates by B3LYP-D4 in C-PCM water, in PySCF, 5 runs (3 to 13 atoms): 17 to 130 s each on 4 vCPUs (AMD EPYC).", "vibrations by B3LYP-D4 in C-PCM water, in PySCF, 5 runs (3 to 13 atoms): 7 to 184 s each on 4 vCPUs (AMD EPYC, Intel Xeon)."]}